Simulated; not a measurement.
{"title": "Diffusion of Sc through CoSi₂, by Co vacancies", "series": ["Guests in CoSi₂, on the Co site", "Sc in silicides, on a metal's site"], "method": "Plane-wave PAW DFT in our DFT code, in a neutral periodic cell of the ideal crystal, of fixed size, at 0 K, with no zero-point energy or spin–orbit coupling. The learned potential PET-OMat-S 1.0 proposed starting structures, and gives none of the values. r²SCAN relaxed them with quicker settings: a 2×2×2 k-mesh, a smearing of 0.2 eV, coarser grids, larger cores for a host's late metals, and plane waves that fade out around 390 eV. r²SCAN's energies are single points at those structures, on a 5×5×5 mesh (interpolated from a coarser one) with that cutoff at 510 eV and a search for lower electronic and magnetic states, and are extrapolated from a smearing of 0.1 eV to none. PBEsol, RPBE and optB86b-vdW gave single points on the coarse mesh, with spin only where r²SCAN has moments and with those structures stretched to each one's own lattice, and take r²SCAN's correction for the mesh.", "search": "The potential found 21 forms and tried 108 paths between them. r²SCAN then made 20 relaxations, screened the saddles that could matter by single points, and made 11 climbing-image elastic bands, from bent starts. No saddle's vibrations were calculated. The search allows one vacancy, within 6.8 Å of the guest, and at most one host atom on a wrong site, so it leaves out clusters of vacancies. This is diffusion through the perfect lattice, while in a real film grain boundaries are often much faster.", "definitions": "The migration barrier is the highest saddle of the lowest path found on which the guest can travel without end, over the defect's lowest form. The pair has to travel as a whole, so the vacancy must also get round the guest, or leave it and come back. A binding energy is positive where the two attract. The activation energies are the highest saddle over the lone guest on its site, with and without the cost of making the vacancy, and hold at low temperature while few guests are paired. But where a vacancy costs less than the binding energy, most guests on these sites are paired in equilibrium, so the one with equilibrium vacancies counts from the pair, and equals the migration barrier. Clusters aren't allowed for. A guest that prefers another sort of site has to pay that difference too. A removed host atom goes to a reservoir at either of two limits. Each is where the host meets that pure element (hexagonal close-packed Co; diamond-cubic Si) or, if that comes first, where the other element's vacancies cost nothing. Each method has its own limits, which are named as in r²SCAN. These are outer bounds, which ignore antisites, the host's other compounds and any that the guest would form. A relaxation volume is by how much the defect would swell a free crystal, and directions are on the conventional cell's three axes.", "known_errors": "Against measurements, the main method's activation energies with equilibrium vacancies, taken at a pure element's chemical potential or midway between the two and not at these records' narrower limits, were 51% off on average (2.25 eV, and at worst 101% too high, for Mo in MoSi₂) for 10 cases in TiC, ZrC, NbC, NiAl, MoSi₂, TiSi₂, CoSi₂ and TiN, and 9 were too high. That misses our mark for the values. The other functionals erred alike. The cell's size and the search's limits explain a part. The rest, which wasn't tested, is probably that real samples are off stoichiometry, and diffuse by clusters of defects or along boundaries. So diffusion in a real film may be many decades faster. The barrier wasn't checked apart from the other terms. In tests, a final mesh 1.6 times as dense moved 9 barriers by 0.01 eV on average (0.4% of their size, and 0.03 eV at most), and 21 vacancies' formation energies by 0.03 eV on average (1.4% of their size, and 0.13 eV at most). Cells of twice the size moved 14 barriers by 0.09 eV on average (3.0% of their size, and 0.39 eV at most), and 12 vacancies' formation energies by 0.07 eV on average (2.3% of their size, and 0.29 eV at most). VASP in our DFT code's place moved 7 barriers by 0.01 eV on average (0.3% of their size, and 0.02 eV at most), and 4 vacancies' formation energies by 0.01 eV on average (0.3% of their size, and 0.02 eV at most). The search can miss a lower path or form. Of 53 routes that a test searched again, twice as hard and with other potentials, 4 ended with a saddle or a resting form over 0.1 eV lower, and 2 with one that much higher, by up to 23% of the barrier. Binding energies are less sure in proportion. The denser mesh moved 7 of them by 0.03 eV on average (9% of their size, and 0.06 eV at most), and the larger cells moved 10 by 0.04 eV (10%, and 0.14 eV at most).", "doubts": ["Some of these results are doubtful; see the notes after them."], "host": {"name": "CoSi₂", "structure": "fluorite", "space_group": "Fm-3m (225)", "r²SCAN lattice constants, Å": [5.316, 5.316, 5.316], "r²SCAN bulk modulus, GPa": 197, "supercell": "192 sites, at least 15.04 Å from their images", "formation energy, eV per atom": {"r²SCAN": -0.41, "PBEsol": -0.58, "RPBE": -0.41, "optB86b-vdW": -0.45}, "r²SCAN mean Bader charges, e": {"Co": -1.16, "Si": 0.58}, "r²SCAN chemical potentials, in eV from the pure elements'": {"Co-rich": {"Co": 0.0, "Si": -0.62}, "Si-rich": {"Co": -1.23, "Si": 0.0}}}, "values": {"migration barrier, eV": {"r²SCAN": 2.39, "PBEsol": 2.29, "RPBE": 2.1, "optB86b-vdW": 2.2}, "vacancy's formation energy, eV": {"against pure Co": {"r²SCAN": 2.06, "PBEsol": 2.29, "RPBE": 2.05, "optB86b-vdW": 2.11}, "Co-rich": {"r²SCAN": 2.06, "PBEsol": 2.29, "RPBE": 2.05, "optB86b-vdW": 2.11}, "Si-rich": {"r²SCAN": 0.83, "PBEsol": 0.55, "RPBE": 0.81, "optB86b-vdW": 0.77}}, "activation energy with equilibrium vacancies, eV": {"Co-rich": {"PBEsol": 3.1, "RPBE": 2.66, "optB86b-vdW": 2.84}, "Si-rich": {"r²SCAN": 2.39, "PBEsol": 2.29, "RPBE": 2.1, "optB86b-vdW": 2.2}}, "the path's highest hop that moves the guest": {"in which": "an atom of Co moves 2.53 Å, an atom of Si moves 2.46 Å and the guest moves 1.11 Å", "its top over the lowest pair, eV": {"r²SCAN": 2.39, "PBEsol": 2.29, "RPBE": 2.1, "optB86b-vdW": 2.2}}, "directions": "That barrier is for travel in all three dimensions."}, "rates": {"about": "Each is log₁₀ of a rate in s⁻¹, as ν exp(−E/kT) with that functional's energy. ν is 4.3 THz, the frequency in a sine-shaped well of the limiting hop's r²SCAN height, length and mass. That leaves out the entropy and the number of equivalent hops, which can add two or more decades, and an error of 0.1 eV is 0.75 decades at 400 °C.", "one pair's passages over the highest saddle": {"100 °C": {"r²SCAN": -19.6, "PBEsol": -18.3, "RPBE": -15.7, "optB86b-vdW": -17.1}, "400 °C": {"r²SCAN": -5.2, "PBEsol": -4.5, "RPBE": -3.1, "optB86b-vdW": -3.8}, "800 °C": {"r²SCAN": 1.4, "PBEsol": 1.9, "RPBE": 2.8, "optB86b-vdW": 2.3}}}, "the lowest form, in r²SCAN": {"form": "The guest is on a site of Si, 0.56 Å from its centre. Empty or shared site: Co (1.8 Å from the guest). An atom of Si (2.6 Å from the guest) stands on a site of Co.", "guest's nearest atoms' distances, Å": {"Co": [2.53, 2.53], "Si": [2.6, 2.6, 2.64, 2.66, 2.89, 3.07, 3.08, 3.18]}, "guest's Bader charge, e": 1.5, "guest's Bader volume, Å³": 10.5, "guest's moment, μB": 0.0, "relaxation volume, Å³": 11.4, "atoms around the guest (x y z from it, Å)": "Co -1.55 1.70 -1.06; Co -1.55 -1.06 1.70; Si -0.30 0.48 -2.53; Si -0.30 -2.53 0.48; Si 1.13 1.68 1.68; Si 2.62 0.33 0.34; Si -2.85 0.35 0.36; Si -0.29 3.05 0.26; Si -0.29 0.26 3.05; Si -0.25 -2.25 -2.24; Si 2.35 0.41 -2.26; Si 2.35 -2.27 0.41"}, "the highest saddle, in r²SCAN": {"on a hop in which": "an atom of Co moves 2.53 Å, an atom of Si moves 2.46 Å and the guest moves 1.11 Å", "guest's nearest atoms' distances, Å": {"Si": [2.53, 2.57, 2.62, 2.64, 2.73, 2.88, 2.93, 2.98], "Co": [2.57, 3.1, 3.2]}, "guest's Bader charge, e": 1.45, "guest's Bader volume, Å³": 10.3, "guest's moment, μB": 0.0, "relaxation volume, Å³": 13.2, "atoms around the guest (x y z from it, Å)": "Si -1.38 -1.34 1.64; Co -1.57 0.90 1.82; Si -0.67 1.43 -2.03; Si -0.64 -1.61 -1.96; Si 2.23 1.16 0.78; Si 2.13 -1.46 0.89; Si 0.40 2.15 1.88; Si 1.96 1.22 -1.81; Si 1.93 -1.42 -1.76; Co -1.88 2.43 -0.40; Co -1.87 -2.59 -0.31; Co 0.55 -2.58 2.10"}, "path": {"about": "Energies here are r²SCAN's with the quicker settings, over form A, which is the lowest with the final ones. These hops can be repeated without end, and each round advances the guest by 1.88 Å along [1 1 0] on average.", "forms": {"A": {"energy, eV": 0.0, "form": "The guest is on a site of Si, 0.56 Å from its centre. Empty or shared site: Co (1.8 Å from the guest). An atom of Si (2.6 Å from the guest) stands on a site of Co."}, "B": {"energy, eV": 1.25, "form": "The guest lies off the sites, 1.91 Å from the nearest. Empty or shared sites: Si (1.9 Å from the guest), Co (2.3 Å from the guest). An atom of Si (2.6 Å from the guest) stands on a site of Co."}, "C": {"energy, eV": 1.07, "form": "The guest lies off the sites, 2.28 Å from the nearest. Empty sites: Co (2.7 Å from the guest), Co (2.7 Å from the guest)."}, "D": {"energy, eV": 1.55, "form": "The guest lies off the sites, 1.31 Å from the nearest. Empty or shared sites: Si (1.3 Å from the guest), Co (1.3 Å from the guest), Si (1.6 Å from the guest). An atom of Si (2.6 Å from the guest) stands on a site of Co. An atom of Si (3.2 Å from the guest) stands on a site of Co. An atom of Co (3.4 Å from the guest) lies off the sites, 2.27 Å from an atom of Si."}, "E": {"energy, eV": 1.39, "form": "The guest is on a site of Si, 0.68 Å from its centre. Empty or shared sites: Co (1.8 Å from the guest), Co (2.3 Å from the guest). An atom of Si (2.7 Å from the guest) stands on a site of Co. An atom of Co (2.8 Å from the guest) lies off the sites, 2.3 Å from an atom of Si."}}, "hops": [{"from": "A", "to": "B", "in which": "the guest moves 1.83 Å", "top, eV": 1.33}, {"from": "B", "to": "C", "in which": "an atom of Si moves 2.27 Å", "top, eV": 1.79}, {"from": "C", "to": "B", "in which": "an atom of Si moves 2.27 Å", "top, eV": 1.79}, {"from": "B", "to": "A", "in which": "the guest moves 1.83 Å", "top, eV": 1.33}, {"from": "A", "to": "D", "in which": "an atom of Co moves 2.53 Å, an atom of Si moves 2.46 Å and the guest moves 1.11 Å", "top, eV": 2.33}, {"from": "D", "to": "E", "in which": "an atom of Si moves 2.61 Å", "top, eV": 2.19}, {"from": "E", "to": "E", "in which": "an atom of Si moves 2.13 Å and an atom of Si moves 2.13 Å", "top, eV": 2.11}, {"from": "E", "to": "D", "in which": "an atom of Si moves 2.61 Å", "top, eV": 2.19}, {"from": "D", "to": "A", "in which": "an atom of Co moves 2.53 Å, an atom of Si moves 2.46 Å and the guest moves 1.11 Å", "top, eV": 2.33}]}, "notes_on_the_results": {"doubts": ["The host's atoms are arranged otherwise in the lowest pair than round the lone vacancy. The other methods take r²SCAN's choice for each, which may itself make their binding energies differ."]}, "run_times": ["r²SCAN relaxation of the perfect supercell, in our DFT code (192 atoms): 121 s on 16 vCPUs (AMD EPYC).", "r²SCAN single points at the full cutoff, on the fine mesh with a search for lower electronic states, and on the coarse mesh, in our DFT code, 2 runs (191 to 192 atoms): 898 to 910 s each on 32 vCPUs (AMD EPYC).", "single points in PBEsol, RPBE, optB86b-vdW, in our DFT code, 2 runs (191 to 192 atoms): 211 to 228 s each on 8 vCPUs (AMD EPYC).", "relaxations of a reference crystal or molecule in each functional, in our DFT code, 8 runs (2 to 8 atoms): 6 to 29 s each on 8 vCPUs (AMD EPYC).", "a search for forms and paths with the learned potential PET-OMat-S 1.0, which only proposes structures (191 atoms): 1,774 s on 8 vCPUs (AMD EPYC).", "a stretch of the search for the lowest path, which is many r²SCAN relaxations and elastic bands, in our DFT code (191 atoms): 408 s on one H100.", "r²SCAN single points at the full cutoff, on the fine mesh with a search for lower electronic states, and on the coarse mesh, in our DFT code, 5 runs (191 to 192 atoms): 63 to 85 s each on one H100.", "single points in PBEsol, RPBE, optB86b-vdW, in our DFT code, 2 runs (191 to 192 atoms): 16 to 36 s each on one H100.", "a search for single sites' forms with the learned potential PET-OMat-S 1.0, which only proposes structures, 2 runs (191 to 192 atoms): 393 to 901 s each on 4 vCPUs (AMD EPYC).", "r²SCAN relaxations of one site, in our DFT code, 2 runs (191 to 192 atoms): 93 to 262 s each on 8 vCPUs (AMD EPYC)."]}